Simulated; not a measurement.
{"subject": "Diffusion of Cu in place of Si, with one Si vacancy, along the (114)[1-10] symmetric tilt boundary of WSi2 (C11b)", "series": ["Vacancies, alone or with a guest, diffusing along the (114)[1-10] symmetric tilt boundary of WSi2 (C11b), in which the moving element changes", "Diffusion of Cu in place of Si, with one Si vacancy, along grain boundaries of WSi2 (C11b), in which the boundary changes"], "method": "Plane-wave PAW r²SCAN, at a cutoff of 450 eV, with no spin–orbit coupling, zero-point energy, tunnelling or entropy. The periodic cell has 144 sites and one defect, 9.1 Å from its images. Its size is fixed, as are the atoms at its second boundary, 12.0 Å away. The perfect crystal's cell has 81 sites, and meshes that are about as dense. The perfect crystal's lowest form was also relaxed in r²SCAN in a cell of 432 sites. That changes its lowest energy by -0.75 eV in r²SCAN, -0.66 eV in PBEsol and -0.65 eV in RPBE, and the segregation energies count from there. The perfect crystal's barriers are still the smaller cell's. A learned potential proposed the defect's forms and the hops between them, some of several atoms at once, within about 4.5 Å of the boundary. An optimiser of ours then relaxed on r²SCAN's forces the forms that might be lowest, and the forms and saddles of the lowest routes, aiming at 0.03 eV/Å, on 4 k-points and with a Gaussian smearing of 0.25 eV. Those runs had no spin. It passed by those of the host's hops that the potential, corrected by the case's DFT results, put about 0.3 eV or more under their route's top. Hops in which atoms pass from site to site in a ring round the cell, or that take an antisite about half its width from the rest of the defect, were left out. Each relaxed hop was traced from end to end, in steps that move no atom by more than about 1 Å, so a short one may have no points but its ends and its top. No frequencies were calculated. Each energy is a single point on 29 k-points, with a search for lower electronic states, extrapolated from a smearing of 0.15 eV. There the program solves a few k-points and interpolates to the rest, and the search's trials take a coarser mesh. The other methods are such single points on r²SCAN's deciding structures, on 29 k-points, scaled to their own volume of WSi2: PBEsol (360 eV, lengths × 0.9988) and RPBE (360 eV, lengths × 1.011). Lengths, charges and moments are r²SCAN's. A route is a chain of hops that carries Cu on without end, at least partly along the named direction, and its migration barrier is its highest point over that defect's lowest form. A guest and its vacancy or extra atom travel together, within about half the cell's width, so routes on which they part are left out. Of the host's atoms only Si was sent from site to site, so forms and routes with antisites weren't sought, though any that turned up count. They could raise or lower the barrier. Each migration barrier counts from the lowest state in its own cell, so where the boundary binds the mover it can have a higher one than the crystal and still carry more.", "known_errors": "In random cases without a gap, a second search, twice as hard and on another potential, changed the easiest direction's value by 0.03 eV on average (2% of the mean value), and by over 0.1 eV in 4 of 32, and the other direction's by 0.02 eV on average (1% of the mean value), and by over 0.1 eV in 3 of 32. In tests, mostly of metals' grain boundaries, a new search in a cell of about twice the area changed the easiest direction's value by 0.15 eV on average (8% of the mean value), and by over 0.1 eV in 7 of 12, and the other direction's by 0.13 eV on average (6% of the mean value), and by over 0.1 eV in 3 of 11. One ordered boundary or interface at 0 K isn't a real one, which is more disordered and has many routes. In MoSi2 and WSi2 a defect's energy can converge slowly with the cell's size. So a weak binding's sign may differ at a lower coverage. ", "lab_check": "Too few measurements could be compared to pass or fail our migration barriers in conducting compounds. The mean error of r²SCAN was 1.56 eV for 3 loosely measured activation energies of guests in films of TiN (205% of their size, with all of ours too high). Such measurements disagree widely, and a film may have open gaps between its grains.", "clean_boundary": {"method": "r²SCAN", "crystal": "C11b", "disorientation_deg": 81.48, "energy_J_m2": 2.038, "excess_volume_A": 0.17, "work_of_separation_J_m2": 3.56, "roomiest_hole_radius_A": 2.04, "roomiest_hole_radius_in_the_bulk_A": 1.74, "repeat_in_coincidence_cells": 1, "found_by": "A search of 1,028 trials on interatomic potentials, ranked by the learned PET-MAD, varied the grains' slide, the boundary's number of atoms and its repeat, at the crystal's composition. r²SCAN relaxed the lowest candidates, and this is the lowest of those that ended soundly, or the simplest that ties with it. Another form lies within 3% of its energy."}, "in_the_perfect_crystal": [{"defect": "Cu in place of Si, with one Si vacancy", "searched": {"PET-MAD": {"starts": 42, "forms": 10, "paths": 7}, "r²SCAN": {"forms": 9, "paths": 2}}, "forms": [{"form": "A", "Cu": {"neighbours_A": {"Si": [2.52, 2.52, 2.52, 2.53, 2.59, 3.15, 3.15, 3.19, 3.19], "W": [2.62, 2.67, 2.7, 2.7, 2.7]}, "next_atom_beyond_those_A": 4.13, "Voronoi_volume_A3": 13.2, "from_the_nearest_Si_site_A": 0.05, "Bader_charge_e": -0.16}, "emptiest_Si_site_before_it_was_emptied": {"neighbours_A": {"Si": [2.58, 2.63, 2.63, 2.63, 2.63, 3.21, 3.21, 3.21, 3.21], "W": [2.61, 2.61, 2.61, 2.61, 2.61]}, "next_atom_beyond_those_A": 4.12, "Voronoi_volume_A3": 13.4}, "nearest_atom_to_that_site_now_A": 2.48, "Cu_to_that_A": 4.47, "over_the_lowest_form_eV": {"r²SCAN": 0.0}}, {"form": "B", "Cu": {"neighbours_A": {"Si": [2.51, 2.52, 2.52, 2.53, 2.61, 3.18, 3.18, 3.19, 3.19], "W": [2.63, 2.67, 2.69, 2.7, 2.7]}, "next_atom_beyond_those_A": 4.11, "Voronoi_volume_A3": 13.2, "from_the_nearest_Si_site_A": 0.06, "Bader_charge_e": -0.17}, "emptiest_Si_site_before_it_was_emptied": {"neighbours_A": {"Si": [2.58, 2.63, 2.63, 2.63, 2.63, 3.21, 3.21, 3.21, 3.21], "W": [2.61, 2.61, 2.61, 2.61, 2.61]}, "next_atom_beyond_those_A": 4.12, "Voronoi_volume_A3": 13.4}, "nearest_atom_to_that_site_now_A": 2.45, "Cu_to_that_A": 4.55, "over_the_lowest_form_eV": {"r²SCAN": 0.06}}, {"form": "C", "Cu": {"neighbours_A": {"Si": [2.45, 2.46, 2.56, 2.57], "W": [2.65, 2.68, 2.7, 2.7, 2.76]}, "next_atom_beyond_those_A": 3.07, "Voronoi_volume_A3": 14.6, "from_the_nearest_Si_site_A": 0.1, "Bader_charge_e": -0.13}, "emptiest_Si_site_before_it_was_emptied": {"neighbours_A": {"Si": [2.58, 2.63, 2.63, 2.63, 2.63, 3.21, 3.21, 3.21, 3.21], "W": [2.61, 2.61, 2.61, 2.61, 2.61]}, "next_atom_beyond_those_A": 4.12, "Voronoi_volume_A3": 13.4}, "nearest_atom_to_that_site_now_A": 2.46, "Cu_to_that_A": 2.54, "over_the_lowest_form_eV": {"r²SCAN": 0.06}}, {"form": "D", "Cu": {"neighbours_A": {"Si": [2.51, 2.51, 2.51, 2.52, 2.52, 3.17, 3.17, 3.18, 3.2], "W": [2.65, 2.68, 2.69, 2.69, 2.69]}, "next_atom_beyond_those_A": 4.11, "Voronoi_volume_A3": 13.1, "from_the_nearest_Si_site_A": 0.04, "Bader_charge_e": -0.18}, "emptiest_Si_site_before_it_was_emptied": {"neighbours_A": {"Si": [2.58, 2.63, 2.63, 2.63, 2.63, 3.21, 3.21, 3.21, 3.21], "W": [2.61, 2.61, 2.61, 2.61, 2.61]}, "next_atom_beyond_those_A": 4.12, "Voronoi_volume_A3": 13.4}, "nearest_atom_to_that_site_now_A": 2.44, "Cu_to_that_A": 4.15, "over_the_lowest_form_eV": {"r²SCAN": 0.06}}], "main_hops": [{"hop": 1, "between_forms": ["C", "C"], "atoms_that_move_A": [["Cu", 2.45]], "Cu_at_the_top": {"neighbours_A": {"W": [2.46, 2.46], "Si": [2.47, 2.47, 2.56, 2.56]}, "next_atom_beyond_those_A": 3.17, "Voronoi_volume_A3": 16.2, "Bader_charge_e": -0.02}, "top_over_its_two_ends_eV": {"r²SCAN": [0.51, 0.51]}, "top_over_the_lowest_form_eV": {"r²SCAN": 0.57}}], "lowest_route_in_any_direction": {"hops_in_a_repeat": 10, "repeat_A": 4.54, "highest_hop": 1, "migration_barrier_eV": {"r²SCAN": 0.57, "PBEsol": 0.65, "RPBE": 0.55}}}], "at_the_boundary": [{"defect": "Cu in place of Si, with one Si vacancy", "searched": {"PET-MAD": {"starts": 292, "forms": 320, "paths": 710}, "r²SCAN": {"forms": 40, "paths": 28, "further_tops_looked_at": 29}}, "forms": [{"form": "A", "Cu": {"height_A": 0.81, "neighbours_A": {"Si": [2.22, 2.27, 2.31, 2.47, 2.56], "W": [2.63, 2.64, 2.73]}, "next_atom_beyond_those_A": 2.97, "Voronoi_volume_A3": 12.8, "from_the_nearest_Si_site_A": 1.55, "Bader_charge_e": -0.48}, "emptiest_Si_site_before_it_was_emptied": {"height_A": 0.21, "neighbours_A": {"Si": [2.33, 2.33, 2.53, 2.56, 2.79, 3.0], "W": [2.45, 2.55, 2.67, 2.94]}, "next_atom_beyond_those_A": 3.39, "Voronoi_volume_A3": 13.5}, "nearest_atom_to_that_site_now_A": 1.54, "Cu_to_that_A": 2.82, "host_atoms_well_off_their_sites": 2, "over_the_lowest_form_eV": {"r²SCAN": 0.0}}, {"form": "B", "Cu": {"height_A": 0.3, "neighbours_A": {"Si": [2.23, 2.29, 2.33, 2.45, 2.51], "W": [2.63, 2.64, 2.78]}, "next_atom_beyond_those_A": 2.99, "Voronoi_volume_A3": 12.8, "from_the_nearest_Si_site_A": 0.25, "Bader_charge_e": -0.43}, "emptiest_Si_site_before_it_was_emptied": {"height_A": 0.21, "neighbours_A": {"Si": [2.33, 2.33, 2.53, 2.56, 2.79, 3.0], "W": [2.45, 2.55, 2.67, 2.94]}, "next_atom_beyond_those_A": 3.39, "Voronoi_volume_A3": 13.5}, "nearest_atom_to_that_site_now_A": 1.44, "Cu_to_that_A": 4.41, "host_atoms_well_off_their_sites": 1, "over_the_lowest_form_eV": {"r²SCAN": 0.03}}, {"form": "C", "Cu": {"height_A": 0.28, "neighbours_A": {"Si": [2.24, 2.29, 2.33, 2.45, 2.52], "W": [2.59, 2.63, 2.77]}, "next_atom_beyond_those_A": 3.01, "Voronoi_volume_A3": 12.9, "from_the_nearest_Si_site_A": 0.22, "Bader_charge_e": -0.44}, "emptiest_Si_site_before_it_was_emptied": {"height_A": 0.21, "neighbours_A": {"Si": [2.33, 2.33, 2.53, 2.56, 2.79, 3.0], "W": [2.45, 2.55, 2.67, 2.94]}, "next_atom_beyond_those_A": 3.39, "Voronoi_volume_A3": 13.5}, "nearest_atom_to_that_site_now_A": 2.03, "Cu_to_that_A": 4.65, "over_the_lowest_form_eV": {"r²SCAN": 0.06}}, {"form": "D", "Cu": {"height_A": 0.34, "neighbours_A": {"Si": [2.24, 2.3, 2.32, 2.38]}, "next_atom_beyond_those_A": 2.63, "Voronoi_volume_A3": 13.6, "from_the_nearest_Si_site_A": 0.35, "Bader_charge_e": -0.43}, "emptiest_Si_site_before_it_was_emptied": {"height_A": 1.71, "neighbours_A": {"Si": [2.39, 2.54, 2.58, 2.62, 2.79, 2.79], "W": [2.53, 2.55, 2.56, 2.76]}, "next_atom_beyond_those_A": 3.08, "Voronoi_volume_A3": 13.4}, "nearest_atom_to_that_site_now_A": 1.52, "Cu_to_that_A": 2.46, "host_atoms_well_off_their_sites": 1, "over_the_lowest_form_eV": {"r²SCAN": 0.64}}, {"form": "E", "Cu": {"height_A": 0.73, "neighbours_A": {"Si": [2.33, 2.37, 2.38, 2.5, 2.59], "W": [2.62, 2.63, 2.84, 3.0]}, "next_atom_beyond_those_A": 3.48, "Voronoi_volume_A3": 14.5, "from_the_nearest_Si_site_A": 1.31, "Bader_charge_e": -0.29}, "emptiest_Si_site_before_it_was_emptied": {"height_A": 0.21, "neighbours_A": {"Si": [2.33, 2.33, 2.53, 2.56, 2.79, 3.0], "W": [2.45, 2.55, 2.67, 2.94]}, "next_atom_beyond_those_A": 3.39, "Voronoi_volume_A3": 13.5}, "nearest_atom_to_that_site_now_A": 2.02, "Cu_to_that_A": 2.02, "over_the_lowest_form_eV": {"r²SCAN": 0.86}}, {"form": "F", "Cu": {"height_A": 0.84, "neighbours_A": {"Si": [2.29, 2.34, 2.53, 2.55, 2.67, 2.86], "W": [2.59, 2.62, 2.84]}, "next_atom_beyond_those_A": 3.27, "Voronoi_volume_A3": 14.4, "from_the_nearest_Si_site_A": 0.7, "Bader_charge_e": -0.25}, "emptiest_Si_site_before_it_was_emptied": {"height_A": 2.6, "neighbours_A": {"Si": [2.56, 2.58, 2.58, 2.62, 2.63], "W": [2.58, 2.6, 2.62, 2.62, 2.64]}, "next_atom_beyond_those_A": 3.16, "Voronoi_volume_A3": 13.3}, "nearest_atom_to_that_site_now_A": 1.88, "Cu_to_that_A": 1.88, "over_the_lowest_form_eV": {"r²SCAN": 1.04}}, {"form": "G", "Cu": {"height_A": 3.05, "neighbours_A": {"Si": [2.49, 2.51, 2.52, 2.56, 2.58, 2.95, 3.14, 3.17, 3.22], "W": [2.68, 2.69, 2.7, 2.7, 2.73]}, "next_atom_beyond_those_A": 4.06, "Voronoi_volume_A3": 13.2, "from_the_nearest_Si_site_A": 0.04, "Bader_charge_e": -0.18}, "emptiest_Si_site_before_it_was_emptied": {"height_A": 0.21, "neighbours_A": {"Si": [2.33, 2.33, 2.53, 2.56, 2.79, 3.0], "W": [2.45, 2.55, 2.67, 2.94]}, "next_atom_beyond_those_A": 3.39, "Voronoi_volume_A3": 13.5}, "nearest_atom_to_that_site_now_A": 2.04, "Cu_to_that_A": 4.27, "over_the_lowest_form_eV": {"r²SCAN": 1.08}}, {"form": "H", "Cu": {"height_A": 1.05, "neighbours_A": {"Si": [2.23, 2.51, 2.74, 2.88], "W": [2.55, 2.65, 2.69, 2.74, 2.77]}, "next_atom_beyond_those_A": 3.07, "Voronoi_volume_A3": 14.5, "from_the_nearest_Si_site_A": 0.1, "Bader_charge_e": -0.29}, "emptiest_Si_site_before_it_was_emptied": {"height_A": 1.59, "neighbours_A": {"Si": [2.33, 2.38, 2.54, 2.66, 2.94], "W": [2.55, 2.56, 2.59, 2.62, 2.71]}, "next_atom_beyond_those_A": 3.19, "Voronoi_volume_A3": 13.1}, "nearest_atom_to_that_site_now_A": 1.86, "Cu_to_that_A": 3.55, "over_the_lowest_form_eV": {"r²SCAN": 1.35}}, {"form": "I", "Cu": {"height_A": 0.98, "neighbours_A": {"Si": [2.2, 2.27, 2.28, 2.31, 2.68, 2.81], "W": [2.62, 2.68, 2.79, 2.81]}, "next_atom_beyond_those_A": 3.68, "Voronoi_volume_A3": 12.2, "from_the_nearest_Si_site_A": 1.42, "Bader_charge_e": -0.57}, "emptiest_Si_site_before_it_was_emptied": {"height_A": 3.08, "neighbours_A": {"Si": [2.55, 2.63, 2.63, 2.63, 2.63, 3.08, 3.19, 3.2, 3.21], "W": [2.57, 2.61, 2.62, 2.65, 2.65]}, "next_atom_beyond_those_A": 4.09, "Voronoi_volume_A3": 13.4}, "nearest_atom_to_that_site_now_A": 2.44, "Cu_to_that_A": 3.59, "host_atoms_well_off_their_sites": 1, "over_the_lowest_form_eV": {"r²SCAN": 3.23}}], "main_hops": [{"hop": 1, "between_forms": ["F", "D"], "atoms_that_move_A": [["Si", 2.47], ["Si", 0.97]], "Si_at_the_top": {"height_A": 2.05, "neighbours_A": {"Cu": [2.33], "W": [2.47, 2.58], "Si": [2.48, 2.49, 2.53]}, "next_atom_beyond_those_A": 2.86, "Voronoi_volume_A3": 15.7, "Bader_charge_e": -0.03}, "top_over_its_two_ends_eV": {"r²SCAN": [0.4, 0.81]}, "top_over_the_lowest_form_eV": {"r²SCAN": 1.45}}, {"hop": 2, "between_forms": ["H", "E"], "atoms_that_move_A": [["Si", 1.65], ["Cu", 1.22]], "Cu_at_the_top": {"height_A": 1.02, "neighbours_A": {"Si": [2.23, 2.55, 2.75, 2.88], "W": [2.54, 2.65, 2.7, 2.76, 2.8]}, "next_atom_beyond_those_A": 3.04, "Voronoi_volume_A3": 14.6, "Bader_charge_e": -0.28}, "top_over_its_two_ends_eV": {"r²SCAN": [0.11, 0.6]}, "top_over_the_lowest_form_eV": {"r²SCAN": 1.46}}, {"hop": 3, "between_forms": ["one that isn't listed", "one that isn't listed"], "atoms_that_move_A": [["Si", 2.06]], "Si_at_the_top": {"height_A": 0.41, "neighbours_A": {"Si": [2.26, 2.36, 2.6], "Cu": [2.39], "W": [2.42, 2.54]}, "next_atom_beyond_those_A": 2.99, "Voronoi_volume_A3": 14.5, "Bader_charge_e": -0.27}, "top_over_the_lowest_form_eV": {"r²SCAN": 1.46}}, {"hop": 4, "between_forms": ["I", "one that isn't listed"], "atoms_that_move_A": [["Si", 1.34]], "Si_at_the_top": {"height_A": 0.77, "neighbours_A": {"Cu": [2.13], "W": [2.4, 2.41]}, "next_atom_beyond_those_A": 2.83, "Voronoi_volume_A3": 16.8}, "top_over_the_lowest_form_eV": {"r²SCAN": 3.33}}, {"hop": 5, "between_forms": ["G", "I"], "atoms_that_move_A": [["Cu", 3.58], ["Si", 1.09]], "Cu_at_the_top": {"height_A": 1.28, "neighbours_A": {"Si": [2.12, 2.41, 2.42, 2.45], "W": [2.44, 2.54]}, "next_atom_beyond_those_A": 2.82, "Voronoi_volume_A3": 14.2, "Bader_charge_e": -0.46}, "top_over_its_two_ends_eV": {"r²SCAN": [2.33, 0.18]}, "top_over_the_lowest_form_eV": {"r²SCAN": 3.41}}, {"hop": 6, "between_forms": ["G", "one that isn't listed"], "atoms_that_move_A": [["Si", 2.5], ["Si", 2.45]], "Si_at_the_top": {"height_A": 2.81, "neighbours_A": {"W": [2.39, 2.46, 2.84], "Si": [2.44, 2.49, 2.67, 2.92, 3.0]}, "next_atom_beyond_those_A": 3.03, "Voronoi_volume_A3": 16.1, "Bader_charge_e": 0.03}, "top_over_the_lowest_form_eV": {"r²SCAN": 3.46}}], "lowest_route_along_[1-10]": {"hops_in_a_repeat": 13, "repeat_A": {"[1-10]": 4.54, "[22-1]": 0.0}, "highest_hop": 3, "migration_barrier_eV": {"r²SCAN": 1.46, "PBEsol": 1.44, "RPBE": 1.25}}, "lowest_route_along_[22-1]": {"hops_in_a_repeat": 18, "repeat_A": {"[1-10]": 2.27, "[22-1]": 5.99}, "highest_hop": 6, "migration_barrier_eV": {"r²SCAN": 3.46, "PBEsol": 3.47, "RPBE": 3.19}}}], "result": {"in the perfect crystal": {"migration_barrier_eV": {"r²SCAN": 0.57, "PBEsol": 0.65, "RPBE": 0.55}}, "along [1-10]": {"migration_barrier_eV": {"r²SCAN": 1.46, "PBEsol": 1.44, "RPBE": 1.25}}, "along [22-1]": {"migration_barrier_eV": {"r²SCAN": 3.46, "PBEsol": 3.47, "RPBE": 3.19}}, "segregation_energy_eV_negative_if_bound": {"r²SCAN": -3.02, "PBEsol": -2.95, "RPBE": -2.59}, "easiest_top_over_the_lowest_state_in_the_perfect_crystal_eV": {"r²SCAN": -1.56, "PBEsol": -1.51, "RPBE": -1.33}, "easiest_direction_less_the_perfect_crystal_eV": {"r²SCAN": 0.89, "PBEsol": 0.8, "RPBE": 0.7}, "agreement": "The methods agree on the sign. In r²SCAN, PBEsol and RPBE the migration barrier is higher along the boundary. They span 0.19 eV, or 21% of the largest.", "with_the_segregation_energy_counted": {"about": "That difference plus the segregation energy is the change in the activation energy of the flux that this defect carries, while it's dilute and in equilibrium with the perfect crystal. A strongly bound one soon fills its sites, and then gains less. Another defect may carry more.", "easiest_direction_less_the_perfect_crystal_eV": {"r²SCAN": -2.13, "PBEsol": -2.15, "RPBE": -1.88}, "agreement": "The methods agree on the sign. In r²SCAN, PBEsol and RPBE that flux has a lower activation energy along the boundary. They span 0.27 eV, or 13% of the largest."}, "log10_rates": {"about": "The common logarithm of (kT/h) exp(−E/kT), per second, with that migration barrier as E. The prefactor is assumed, and entropies and correlation are left out, so it may be off by a few powers of ten. It's for a defect that is already there.", "at_100_C": {"easiest direction": {"r²SCAN": -6.8, "PBEsol": -6.6, "RPBE": -4.0, "spread": 2.8}, "perfect crystal": {"r²SCAN": 5.2, "PBEsol": 4.1, "RPBE": 5.5, "spread": 1.4}}, "at_400_C": {"easiest direction": {"r²SCAN": 2.2, "PBEsol": 2.4, "RPBE": 3.8, "spread": 1.6}, "perfect crystal": {"r²SCAN": 8.9, "PBEsol": 8.3, "RPBE": 9.0, "spread": 0.7}}}}, "structures": {"of": "Cu in place of Si, with one Si vacancy, at the boundary, relaxed in r²SCAN", "cell_A": [[6.8128, -5.9878, 0.0], [6.8128, 5.9878, 0.0], [0.0, 0.0, 24.0096]], "boundary_at_z_A": 12.0, "symbols": "W W W W W W Si Si Si Si Si Si Si Si Si Si Si Si Si Si Si Si Si Si W W W W W W W W W W W W W W W W W W W W W W W W W W W W W W W W W W W W W W W W W W Si Si Si Si Si Si Si Si Si Si Si Si Si Si Si Si Si Si Si Si Si Si Si Si Si Si Si Si Si Si Si Si Si Si Si Si Si Si Si Si Si Si Si Si Si Si Si Si Si Si Si Si Si Si Si Si Si Si Si Si Si Si Si Si Si Si Si Si Si Si Si Si Si Si Si Si Cu", "lowest_form_A": [[0.14, 4.98, 0.59], [4.12, 0.9, 22.95], [4.68, 4.98, 0.59], [8.66, 0.9, 22.95], [9.22, 4.98, 0.59], [13.2, 0.9, 22.95], [0.85, 2.56, 0.21], [2.73, 1.5, 1.09], [2.54, 4.21, 1.71], [1.9, 0.11, 22.13], [-0.33, 3.46, 22.42], [2.28, 4.47, 23.36], [5.39, 2.56, 0.21], [7.27, 1.5, 1.09], [7.08, 4.21, 1.71], [6.44, 0.11, 22.13], [4.22, 3.46, 22.42], [6.82, 4.47, 23.36], [9.93, 2.56, 0.21], [11.82, 1.5, 1.09], [11.62, 4.21, 1.71], [10.98, 0.11, 22.13], [8.76, 3.46, 22.42], [11.36, 4.47, 23.36], [0.37, 0.76, 2.12], [2.57, 2.49, 3.58], [0.3, 4.21, 5.07], [-2.0, 5.94, 6.55], [2.53, 1.68, 8.06], [0.23, 3.4, 9.51], [-1.96, 5.18, 10.98], [2.21, 0.82, 12.58], [1.97, 5.2, 14.07], [-0.25, 3.45, 15.64], [1.99, 1.75, 17.05], [4.24, 0.05, 18.54], [-0.31, 4.33, 20.03], [1.98, 2.63, 21.5], [4.91, 0.76, 2.12], [7.11, 2.49, 3.58], [4.83, 4.21, 5.07], [2.54, 5.94, 6.56], [7.07, 1.69, 8.05], [4.76, 3.41, 9.53], [2.51, 5.15, 11.01], [6.83, 0.86, 12.52], [6.54, 5.24, 14.1], [4.31, 3.43, 15.58], [6.54, 1.75, 17.03], [8.8, 0.05, 18.53], [4.23, 4.33, 20.03], [6.52, 2.63, 21.5], [9.45, 0.76, 2.12], [11.65, 2.48, 3.58], [9.38, 4.21, 5.07], [7.08, 5.94, 6.56], [11.62, 1.68, 8.03], [9.32, 3.39, 9.51], [7.04, 5.18, 11.02], [11.34, 1.0, 12.52], [11.02, 5.17, 14.11], [8.84, 3.45, 15.58], [11.07, 1.75, 17.04], [13.33, 0.05, 18.53], [8.77, 4.33, 20.03], [11.06, 2.63, 21.5], [0.27, 3.32, 2.6], [0.32, 5.91, 3.09], [2.57, 5.07, 4.11], [0.29, 1.64, 4.56], [2.55, 0.79, 5.59], [2.55, 3.37, 6.06], [0.27, 2.53, 7.07], [0.26, 5.11, 7.54], [2.52, 4.25, 8.58], [0.26, 0.82, 9.02], [0.25, 5.96, 10.03], [2.44, 2.57, 10.57], [0.14, 1.74, 11.42], [0.25, 4.36, 12.15], [-0.15, 1.79, 13.7], [1.97, 2.62, 14.61], [2.02, 0.03, 15.06], [-0.28, 0.88, 16.09], [2.02, 4.33, 16.52], [-0.28, 5.19, 17.55], [-0.29, 2.63, 18.03], [1.97, 3.46, 19.05], [1.97, 0.89, 19.54], [-0.31, 1.75, 20.51], [1.93, 5.21, 20.97], [4.82, 3.32, 2.6], [4.86, 5.9, 3.08], [7.11, 5.07, 4.12], [4.83, 1.64, 4.56], [7.09, 0.8, 5.59], [7.09, 3.37, 6.07], [4.81, 2.53, 7.08], [4.81, 5.1, 7.55], [7.06, 4.25, 8.59], [4.78, 0.84, 9.01], [4.76, 5.96, 10.04], [7.0, 2.66, 10.64], [4.68, 1.69, 11.4], [4.9, 4.54, 12.17], [4.57, 1.61, 13.73], [6.62, 2.68, 14.48], [6.56, -0.04, 15.02], [4.27, 0.88, 16.1], [6.54, 4.32, 16.51], [4.27, 5.18, 17.53], [4.25, 2.63, 18.01], [6.51, 3.46, 19.04], [6.51, 0.9, 19.52], [4.24, 1.75, 20.51], [6.47, 5.2, 20.97], [9.36, 3.32, 2.6], [9.4, 5.91, 3.09], [11.65, 5.07, 4.11], [9.37, 1.64, 4.57], [11.63, 0.79, 5.58], [11.63, 3.37, 6.05], [9.35, 2.54, 7.08], [9.34, 5.11, 7.57], [11.59, 4.27, 8.55], [9.33, 0.82, 9.01], [9.33, 5.93, 10.12], [11.64, 2.54, 10.41], [9.1, 1.62, 11.37], [10.59, 3.41, 12.3], [8.6, 4.36, 13.02], [8.92, 1.7, 13.74], [11.21, 2.64, 14.58], [11.08, -0.02, 14.99], [8.81, 0.88, 16.08], [11.09, 4.32, 16.56], [8.79, 5.19, 17.55], [8.79, 2.62, 18.03], [11.05, 3.46, 19.05], [11.06, 0.89, 19.53], [8.78, 1.74, 20.51], [11.01, 5.2, 20.98], [3.22, 3.24, 12.82]], "top_of_the_easiest_route_A": [[0.14, 4.98, 0.59], [4.12, 0.9, 22.95], [4.68, 4.98, 0.59], [8.66, 0.9, 22.95], [9.22, 4.98, 0.59], [13.2, 0.9, 22.95], [0.85, 2.56, 0.21], [2.73, 1.5, 1.09], [2.54, 4.21, 1.71], [1.9, 0.11, 22.13], [-0.33, 3.46, 22.42], [2.28, 4.47, 23.36], [5.39, 2.56, 0.21], [7.27, 1.5, 1.09], [7.08, 4.21, 1.71], [6.44, 0.11, 22.13], [4.22, 3.46, 22.42], [6.82, 4.47, 23.36], [9.93, 2.56, 0.21], [11.82, 1.5, 1.09], [11.62, 4.21, 1.71], [10.98, 0.11, 22.13], [8.76, 3.46, 22.42], [11.36, 4.47, 23.36], [0.37, 0.75, 2.12], [2.57, 2.48, 3.58], [0.3, 4.2, 5.06], [-1.99, 5.93, 6.53], [2.55, 1.66, 8.05], [0.24, 3.37, 9.4], [-1.95, 5.15, 10.96], [2.24, 0.86, 12.55], [2.01, 5.27, 14.14], [-0.26, 3.46, 15.59], [1.98, 1.78, 17.05], [4.24, 0.06, 18.53], [-0.32, 4.34, 20.03], [1.98, 2.63, 21.5], [4.92, 0.75, 2.11], [7.12, 2.48, 3.58], [4.84, 4.2, 5.07], [2.56, 5.93, 6.55], [7.09, 1.66, 8.04], [4.78, 3.37, 9.51], [2.41, 5.08, 11.08], [6.75, 0.97, 12.53], [6.48, 5.2, 14.09], [4.28, 3.47, 15.58], [6.52, 1.77, 17.05], [8.78, 0.06, 18.54], [4.22, 4.34, 20.03], [6.52, 2.64, 21.5], [9.46, 0.75, 2.12], [11.66, 2.47, 3.58], [9.39, 4.2, 5.07], [7.1, 5.93, 6.56], [11.62, 1.64, 8.06], [9.35, 3.35, 9.49], [7.16, 5.13, 11.01], [11.13, 0.92, 12.65], [11.05, 5.17, 14.08], [8.8, 3.5, 15.58], [11.06, 1.78, 17.07], [13.32, 0.06, 18.53], [8.76, 4.34, 20.03], [11.06, 2.64, 21.5], [0.28, 3.31, 2.6], [0.32, 5.9, 3.08], [2.58, 5.06, 4.11], [0.3, 1.62, 4.56], [2.56, 0.78, 5.58], [2.56, 3.35, 6.06], [0.28, 2.49, 7.04], [0.28, 5.1, 7.52], [2.53, 4.24, 8.56], [0.26, 0.82, 9.07], [0.24, 5.89, 10.06], [2.52, 2.58, 10.5], [0.45, 2.4, 11.6], [-0.27, 1.75, 13.64], [1.99, 2.7, 14.46], [2.0, 0.07, 15.05], [-0.27, 0.91, 16.08], [1.99, 4.34, 16.53], [-0.29, 5.2, 17.54], [-0.29, 2.64, 18.03], [1.96, 3.48, 19.05], [1.96, 0.91, 19.53], [-0.31, 1.75, 20.52], [1.92, 5.21, 20.98], [4.82, 3.31, 2.6], [4.87, 5.9, 3.08], [7.12, 5.06, 4.12], [4.84, 1.63, 4.56], [7.1, 0.78, 5.57], [7.11, 3.35, 6.06], [4.82, 2.52, 7.08], [4.82, 5.09, 7.58], [7.09, 4.25, 8.56], [4.82, 0.8, 8.98], [4.78, 5.87, 10.23], [7.12, 2.59, 10.43], [4.53, 1.58, 11.36], [5.96, 3.4, 12.26], [4.02, 4.38, 13.06], [4.33, 1.7, 13.72], [6.57, 2.63, 14.6], [6.53, -0.0, 15.0], [4.26, 0.89, 16.09], [6.52, 4.34, 16.54], [4.25, 5.2, 17.56], [4.24, 2.63, 18.03], [6.5, 3.48, 19.05], [6.5, 0.9, 19.54], [4.23, 1.75, 20.52], [6.47, 5.21, 20.98], [9.36, 3.31, 2.6], [9.41, 5.9, 3.08], [11.66, 5.06, 4.11], [9.38, 1.63, 4.56], [11.65, 0.77, 5.58], [11.64, 3.35, 6.06], [9.37, 2.51, 7.08], [9.36, 5.09, 7.56], [11.61, 4.24, 8.54], [9.37, 0.76, 9.02], [9.35, 5.9, 10.09], [11.73, 2.44, 10.46], [9.07, 1.56, 11.36], [10.61, 3.36, 12.28], [8.68, 4.42, 13.08], [8.87, 1.76, 13.72], [11.15, 2.64, 14.6], [11.07, 0.06, 15.09], [8.8, 0.91, 16.1], [11.08, 4.33, 16.55], [8.79, 5.21, 17.55], [8.78, 2.63, 18.04], [11.05, 3.48, 19.06], [11.04, 0.91, 19.54], [8.77, 1.75, 20.52], [11.01, 5.21, 20.98], [-0.13, 4.36, 12.84]]}, "run_times": ["search for forms and paths on the learned potential PET-MAD (143 atoms): 4,899 s on 16 vCPUs (Intel Xeon).", "r²SCAN relaxations of forms, paths and saddles in the DFT code, 19 runs (143 atoms): 12 to 140 s each on one H100.", "force constants on the learned potential PET-MAD, from which DFT's optimiser starts, 16 runs (143 atoms): 29 to 268 s each on 8 vCPUs (AMD EPYC, Intel Xeon).", "search for forms and paths on the learned potential PET-MAD, 18 runs (80 to 143 atoms): 2 to 715 s each on 8 vCPUs (AMD EPYC, Intel Xeon).", "r²SCAN single point, with a search for lower electronic states, in the DFT code, 18 runs (143 to 432 atoms): 26 to 92 s each on one H100.", "PBEsol stresses of the perfect crystal, for its lattice, in the DFT code (3 atoms): 22 s on 16 vCPUs (AMD EPYC).", "PBEsol single point, with a search for lower electronic states, in the DFT code, 9 runs (143 to 432 atoms): 16 to 33 s each on one H100.", "RPBE stresses of the perfect crystal, for its lattice, in the DFT code (3 atoms): 25 s on 16 vCPUs (AMD EPYC).", "RPBE single point, with a search for lower electronic states, in the DFT code, 9 runs (143 to 432 atoms): 18 to 37 s each on one H100.", "r²SCAN relaxations of forms, paths and saddles in the DFT code, 6 runs (80 atoms): 105 to 550 s each on 8 vCPUs (AMD EPYC, AMD EPYC 9755, Intel Xeon).", "r²SCAN single point, with a search for lower electronic states, in the DFT code, 7 runs (80 to 81 atoms): 262 to 626 s each on 8 vCPUs (AMD EPYC, AMD EPYC 9755, Intel Xeon).", "PBEsol single point, with a search for lower electronic states, in the DFT code, 5 runs (80 to 81 atoms): 102 to 289 s each on 8 vCPUs (AMD EPYC, AMD EPYC 9755, Intel Xeon Platinum 8488C).", "RPBE single point, with a search for lower electronic states, in the DFT code, 5 runs (80 to 81 atoms): 152 to 335 s each on 8 vCPUs (AMD EPYC 9755, Intel Xeon 6975P-C, Intel Xeon Platinum 8259CL).", "r²SCAN relaxation (80 atoms): 77 s on 8 vCPUs (AMD EPYC 9755).", "r²SCAN relaxation (431 atoms): 18 s on one H100."]}